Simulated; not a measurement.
{"formula": "Cd3(AsO4)2", "space_group": "P2_1/c", "property": "point defect", "of": {"defect": "In on Cd's site", "site": ["Cd", "4e", 0.0513, 0.1165, 0.1557]}, "method": {"name": "r²SCAN supercell at one k-point, searched from several starting structures in PBEsol, corrected for its size, and set against HSE06's band edges", "program": "VASP 6.6.1, with our DFT code for the band edges and the permittivity, and pydefect 0.10.1 for the correction"}, "notes": ["Charges from +1 to −1 were calculated, in a supercell of 104 atoms whose images lie 10.6 Å apart. There, at one mean-value k-point, away from Γ, VASP relaxed twelve defect structures with PBEsol, and then, with r²SCAN, the best at each charge that the defect held. A relaxation stops, often at its first step in the second functional, once it is predicted to gain under 4 meV more in the first or 8 meV in the second, and that gain is counted. One that runs out of steps may have up to 50 meV left. The size correction (after Kumagai and Oba) uses a static permittivity of 10.3 to 11.6 by axis. Of three sites it is on the one that is lowest at a charge of +1, by 0.05 and 0.16 eV in PBEsol. Its other charges were started only there, and on another site its levels may differ.", "The remaining notes are on the crystal's structure and ground state.", "The gap of an oxide of Zn, Cd, In or tetravalent Sn in r²SCAN is often half the real one."], "caution": "Some of these results are doubtful; see the notes after them.", "structure": {"cell": {"a": 9.283, "b": 12.048, "c": 6.634, "beta": 98.36}, "sites": [["Cd", "4e", 0.0513, 0.1165, 0.1557], ["Cd", "4e", 0.2817, 0.0809, 0.666], ["Cd", "4e", 0.356, 0.692, 0.6305], ["As", "4e", 0.082, 0.6366, 0.8922], ["As", "4e", 0.3931, 0.0877, 0.187], ["O", "4e", 0.0764, 0.2043, 0.5972], ["O", "4e", 0.0787, 0.5669, 0.6697], ["O", "4e", 0.1204, 0.5624, 0.1089], ["O", "4e", 0.2115, 0.7345, 0.8759], ["O", "4e", 0.2644, 0.0761, 0.9812], ["O", "4e", 0.2921, 0.1341, 0.3617], ["O", "4e", 0.47, 0.5383, 0.7518], ["O", "4e", 0.477, 0.6813, 0.3457]], "relaxed_in": "r²SCAN", "starting_structure": "a measured one from the Crystallography Open Database"}, "values": {"host_band_gap_eV": 3.5, "stable_charges": [1, 0], "transition_levels": [{"charges": "+1/0", "above_valence_band_eV": 3.47, "below_conduction_band_eV": 0.04, "kind": "shallow donor"}], "formation_energy_with_fermi_level_at_valence_band_top_eV": {"+1": -2.48, "0": 0.99}, "formation_energy_with_fermi_level_in_mid_gap_eV": -0.73, "growth_for_these_energies": {"favours_the_defect": "most", "chemical_potentials_from_elements_at_0_K_eV": {"In": -1.92, "Cd": -1.08}, "in_equilibrium_with": ["solid As₂O₃ from the Materials Project", "solid In₂O₃ from the Materials Project", "solid InAsO₄ from our own calculations"]}}, "ground_state": {"method": "r²SCAN", "program": "our DFT code", "energy_above_hull_meV_per_atom": 0, "magnetic_order": "none"}, "notes_on_the_results": {"notes": ["Aligned by the mean electrostatic potential, HSE06's valence-band top lies 0.76 eV below r²SCAN's, and its conduction-band bottom 0.39 eV above r²SCAN's, whose gap is 2.36 eV with the supercell's settings. Unless it is said below, a deep level stays put while those edges move, so its depth changes by that edge's shift.", "The level (+1/0) is shallow: no deeper state of its electron was found by a search that began in PBEsol, and a hydrogen-like model with a calculated band mass of 0.32 free-electron masses binds it by roughly 0.037 eV.", "At a charge of +1, it has 6 O at 2.12 to 2.31 Å, where Cd had 6 O at 2.21 to 2.48 Å.", "At a charge of −1 the extra electrons spread widely from each of the search's usual starting structures that settled in PBEsol, whose conduction band lies too low. So four distorted starting structures were relaxed again at a k-point where that band lies 1.04 eV higher. None gave a settled structure with those electrons localised in the gap. A DX centre isn't ruled out.", "O₂ is taken as no richer than at 1000 K and 1 bar, and all else is at 0 K. With the Fermi level less than 2.48 eV above the valence-band top its energy is below zero, so it would form until it had pushed the Fermi level back.", "Only the nearest neighbours are listed, so longer bonds may be left out. HSE06 often makes so wide a gap too narrow, by a few tenths of an eV or, in the widest, by over 2 eV, so levels may lie further from one edge or both than is given, and one just inside the true gap may be missed. The edges' error also passes into the formation energies of charged states, and of those with a shallow or localised carrier."], "on_the_method": {"known_error": "Twenty donors' levels were 0.15 eV from measured ones on average, but the seven deeper than 0.1 eV were 0.4 off and the worst 1.4; formation energies were 0.5 eV off for Schottky and Frenkel pairs, nearly all in halides, and a like calculation of neutral oxygen vacancies was 0.8 eV off."}}, "run_times": {"this_property": ["Our DFT code, r²SCAN single point (52 atoms, 12 k-points): 28 s on 4 vCPUs (AMD EPYC).", "Our DFT code, HSE06 single point with band energies (52 atoms, 12 k-points, bands at 1 k-point): 5.1 min on 32 vCPUs (AMD EPYC).", "Our DFT code, r²SCAN single point with band energies (52 atoms, 45 k-points, bands at 4 k-points): 31 s on 16 vCPUs (AMD EPYC).", "Our DFT code, r²SCAN DFPT Γ-point phonons, permittivity and Born charges with their ground state (52 atoms, 24 k-points, further k-points of its own for the field's response): 10 min on 16 vCPUs (AMD EPYC).", "pydefect, finite-size charge corrections, 11 runs: 2 to 3 s each on 4 vCPUs (AMD EPYC), summing to 32 s.", "Its runs, timed or not, include those on the perfect crystal, and any on an element, but not those behind its hull of competing phases."]}}